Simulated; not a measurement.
{"formula": "NaBF4", "space_group": "Cmcm", "property": "Bader charges", "method": {"name": "r²SCAN, with Bader's analysis of the density", "program": "our DFT code", "known_error": "In our tests on over 100 crystals, our DFT code's and VASP's mean charges of an element differed by 0.01 e in the median, and by about 0.3 e at most, in perchlorates, where our DFT code's match a calculation with all the electrons."}, "notes": ["A Bader charge is not an oxidation state: in a salt it's usually smaller, and in an alloy it also counts how the atoms share the space.", "Our own script averages the atoms' charges, and gives any maximum of the density on a bond between two like atoms of a non-metal or metalloid to those atoms.", "The remaining notes are on the crystal's structure and ground state.", "The gap of a halide in r²SCAN is typically 25 to 35% too narrow, by our tests."], "structure": {"cell": {"a": 6.772, "b": 6.082, "c": 6.77}, "sites": [["Na", "4c", 0, 0.1481, 0.25], ["B", "4c", 0, 0.6515, 0.25], ["F", "8f", 0, 0.213, 0.5824], ["F", "8g", 0.1679, 0.5174, 0.25]], "relaxed_in": "r²SCAN", "starting_structure": "a measured one from the Crystallography Open Database"}, "values": {"mean_charges_e": {"Na": 0.92, "B": 2.52, "F": -0.86}, "mean_basin_volumes_Å3": {"Na": 8.2, "B": 1.0, "F": 15.1}}, "ground_state": {"method": "r²SCAN", "program": "our DFT code", "energy_above_hull_meV_per_atom": 0, "magnetic_order": "none"}, "run_times": {"this_property": ["Our DFT code, r²SCAN single point with Bader charges (12 atoms, 256 k-points): 13 s on 4 vCPUs (AMD EPYC)."]}}